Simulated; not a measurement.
{"formula": "MnFe2Sb2(PO4)6", "space_group": "R-3", "property": "band gap", "method": {"name": "HSE06, without phonons or spin–orbit coupling, but for the values that name the coupling", "program": "dft", "known_error": "In our tests on 44 magnetic insulators of 3d metals, HSE06 missed the measured gap, mostly an edge of absorption, by 0.7 eV on average, and was usually too wide."}, "notes": ["The least direct gap is taken within one spin.", "Excitations within a partly filled d shell can absorb light far below this gap.", "That is with the moments along c, and is only an estimate, since a magnet's band edges may be other states in the two methods.", "Coordinates of k are in the reciprocal axes of the conventional cell.", "The remaining notes are on the crystal's structure and ground state.", "r²SCAN+U can choose the wrong magnetic order, or give one to a crystal that really has none."], "values": {"band_gap_eV": 3.98, "gap_type": "indirect", "valence_top_at": "zone-boundary point k = (0.5, 0, 0.5)", "conduction_bottom_at": "zone-boundary point k = (0, 0.5, 1)", "least_direct_gap_eV": 4.05, "least_direct_gap_at": "zone-boundary point k = (0.5, 0, 0.5)", "band_gap_with_spin_orbit_eV": 3.97, "sizes_of_the_largest_moments_within_atomic_spheres_μB": {"Mn": 4.44, "Fe": 4.08}}, "structure": {"cell": {"a": 8.367, "c": 21.799}, "sites": [["Mn", "3a", 0, 0, 0], ["Fe", "6c", 0, 0, 0.1461], ["Sb", "6c", 0, 0, 0.3545], ["P", "18f", 0.0067, 0.2943, 0.7492], ["O", "18f", 0.0016, 0.2002, 0.8084], ["O", "18f", 0.026, 0.191, 0.0804], ["O", "18f", 0.0744, 0.2206, 0.6953], ["O", "18f", 0.0799, 0.2194, 0.405]], "relaxed_in": "r²SCAN+U (U = 1.7 eV on Mn and 2.5 eV on Fe)", "starting_structure": "a calculated one from the Materials Project"}, "ground_state": {"method": "r²SCAN+U", "program": "dft", "energy_above_hull_meV_per_atom": 0, "band_gap_eV": 2.89, "band_gap_with_spin_orbit_eV": 2.88, "magnetic_order": "ferrimagnetic"}, "notes_on_the_results": {"notes": ["Both edges belong to the minority spin.", "The gap with spin–orbit coupling is HSE06's, less the 0.01 eV that the coupling takes from the gap in r²SCAN+U on this structure."]}, "run_times": {"this_property": ["HSE06 single point with band energies (35 atoms, 16 k-points, bands at 2 k-points, spin-polarised): 82 s on 16 vCPUs (AMD EPYC)."]}}